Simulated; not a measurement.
{"formula": "BaAu4Sn4", "space_group": "C2/m", "property": "optical response and colour of a metal", "method": {"name": "r²SCAN", "program": "dft", "known_error": "In our tests on 21 metals, its reflectance near 633 nm missed the measured one by 4 percentage points in the median, but by 19 to 28 in copper, TiN and AuAl₂, and in an earlier test by 38 in VN."}, "notes": ["The spectrum is that of independent particles, without local fields or spin–orbit coupling. The free electrons' damping isn't calculated, but taken as 0.1 eV. The transitions between bands are smeared by 0.1 eV, and their lifetimes, which would smooth peaks and dips, are left out.", "A reflectance is a flat surface's at normal incidence, and the colour is that of its mirror reflection in daylight. They and ε are means over polarisations. The film is free-standing and has that mean ε, and the sunlight is AM1.5G. The sphere is far smaller than the wavelength, and a value for a range is a mean over photon energy.", "r²SCAN puts the filled d bands of Au too high, so any transitions from them begin too low, in a true metal by some tenths of an eV.", "The lowest plasmon is taken as the first energy at which ε₁ rises through zero with an ε₂ under 2, or under 5 if that zero is sharp. The strongest peak of energy loss can lie far higher. Over 8 eV ε₁ often grazes zero, so the plasmon can be many eV wide, and another zero could have counted. Its energy hasn't been tested against measurement."], "values": {"unscreened_plasma_energy_of_free_electrons_eV": 4.3, "least_unscreened_plasma_energy_over_polarisations_eV": 3.33, "polarisation_of_plasmon_and_onset": "in the direction in which the crystal conducts best", "lowest_plasmon_eV": 10.91, "interband_onset_eV": null, "reflectance_percent": {"450 nm": 56, "550 nm": 62, "633 nm": 63, "650 nm": 64}, "permittivity_at_633_nm": {"ε1": -8.9, "ε2": 18}, "interband_ε2": {"0.5 eV": 67, "0.75 eV": 59, "1 eV": 46, "1.25 eV": 32, "1.5 eV": 24, "2 eV": 17, "3 eV": 11, "5 eV": 5.0}, "plasmonic_quality_−ε1/ε2_at_633_nm": 0.49, "colour_CIELAB": {"L*": 83, "a*": -1, "b*": 5, "C*": 5}, "sunlight_absorbed_by_an_opaque_piece_percent": 35, "daylight_through_a_10_nm_film_percent": 27, "width_of_hyperbolic_range_eV": 0.0, "absorption_of_a_small_sphere_in_water_um2_per_um3": {"400 to 700 nm": 18, "700 to 1350 nm": 4.5}, "mean_interband_ε2_from_800_to_2500_nm": 45}, "structure": {"cell": {"a": 12.783, "b": 4.866, "c": 9.906, "beta": 129.87}, "sites": [["Ba", "2a", 0, 0, 0], ["Au", "4i", 0.2976, 0, 0.6718], ["Au", "4i", 0.4274, 0, 0.2024], ["Sn", "4i", 0.1996, 0, 0.8471], ["Sn", "4i", 0.3505, 0, 0.4391]], "relaxed_in": "r²SCAN", "starting_structure": "a calculated one from the Alexandria database"}, "ground_state": {"method": "r²SCAN", "program": "dft", "energy_above_hull_meV_per_atom": 59, "magnetic_order": "none"}, "notes_on_the_results": {"notes": ["The free electrons' plasma energy is 4.30 eV (5.1 at 6° from c, 4.3 along b and 3.3 nearly perpendicular to the bc plane). The plasmon is given for light polarised in the direction in which the crystal conducts best. With the transitions between bands, the lowest plasmon lies at 10.91 eV, where that polarisation's ε₁ rises through zero and ε₂, with the free electrons' part, is 1.1.", "For light polarised in the direction in which the crystal conducts best, the ε₂ of the transitions between bands is already over 1 at 0.3 eV, the lowest energy that is looked at, so no onset is given. A clear window, in which it stays under 1 just above the plasmon, is looked for only where the plasmon lies under 5 eV.", "At 633 nm, by axis, ε is −16 + 17i along c, −12 + 20i along b and 1.4 + 17i perpendicular to the bc plane. Depending on the polarisation, the reflectance runs from 50 to 73%, a contrast of 23 points.", "The absorption of a small sphere of it in water has no strong, clear peak between 0.5 and 5 eV, but rises to 103 μm² per μm³ by 5 eV. The sphere's plasmon needs ε₁ near −3.5 and a small ε₂.", "From 1.37 eV to 2.49 eV, ε₁ is negative for one polarisation and positive for another. But to count as hyperbolic it has to be larger in size than ε₂ in both, and no such range is 0.05 eV wide. Within that stretch it comes nearest at 2.12 eV, where ε is −14 + 16i along c and 2.9 + 17i perpendicular to the bc plane."]}, "run_times": {"this_property": ["r²SCAN single point with independent-particle optics (9 atoms, 300 k-points, 143 bands, k·p interpolation between the k-points): 69 s on 16 vCPUs (AMD EPYC)."]}}